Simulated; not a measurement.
{"formula": "Cu2GeTe0.733S2.267", "space_group": "Imm2", "property": "random alloy", "of": {"alloy": "Cu2Ge(Te1-xSx)3", "x": 0.756}, "method": {"name": "r²SCAN+rVV10 on a special quasirandom cell of 90 atoms, at 0 K and without the entropy of mixing", "program": "The DFT code, and icet 4.0 for the arrangement", "known_error": "We have no test on such alloys, and in our tests on eight alloys of two metals, the mixing energy missed the measured or fitted one by 17 meV per atom on average, and by 48 in Cu–Au."}, "notes": ["Neither end member was found to have moments, and the cell was calculated without spin.", "The distances are means over each shared site's 4 nearest atoms.", "Te is spread evenly over 2 kinds of site, though real atoms may prefer one."], "structure": {"cell": {"a": 3.873, "b": 11.423, "c": 5.401}, "sites": [["Cu", "4d", 0, 0.3322, 0], ["Ge", "2a", 0, 0, 0.0308], [{"Te": 0.244, "S": 0.756}, "2b", 0, 0.5, 0.2556], [{"Te": 0.244, "S": 0.756}, "4d", 0, 0.1693, 0.2618]], "relaxed_in": "r²SCAN+rVV10", "starting_structure": "one between the relaxed Cu2GeTe3 and Cu2GeS3, both begun in the structure of Cu2GeTe3, which is a calculated one from the Materials Project"}, "values": {"mixing_energy_meV_per_atom": 32.7, "interaction_parameter_eV_per_shared_site": 0.354, "formation_energy_eV_per_atom": -0.301, "density_g_per_cm3": 5.09, "volume_Å3_per_atom": 19.91, "volume_above_vegards_law_percent": 0.0, "mean_nearest_neighbour_distances_Å": {"Cu–Te": 2.54, "Cu–S": 2.29, "Ge–Te": 2.59, "Ge–S": 2.3}}, "ground_state": {"method": "r²SCAN+rVV10", "program": "dft", "energy_above_hull_meV_per_atom": 48}, "notes_on_the_results": {"notes": ["Among measured and predicted phases the hull is of Cu5Ge2S7 (C2), Cu3GeTe4 (I-42m) and GeTe (R-3m), and lies 15 meV per atom below the end members in this structure, from which the mixing energy is taken.", "The mixing energy takes the end members on the cell's own k-points, and would be 32.7 meV per atom with them on their usual meshes. In our tests on small cells of metals, the k-points left errors of up to 4 meV per atom in the mixing energy.", "The structure is the supercell's average, in Cu2GeTe3's symmetry, and the atoms lie up to 0.44 Å from its sites. A learned potential took the relaxation's first steps, and DFT finished it.", "The formation energy is relative to fcc Cu, diamond Ge, orthorhombic S₈ and trigonal Te."]}, "run_times": {"this_property": ["r²SCAN+rVV10 single point, 5 runs (6 atoms): from 8 s (192 k-points, light settings) to 68 s (560 k-points) on 4 vCPUs, summing to 2.2 min.", "r²SCAN+rVV10 relaxation (6 atoms, 240 k-points, 5 steps): 16 s on 4 vCPUs (AMD EPYC 9R45).", "r²SCAN+rVV10 single point with band energies, 3 runs (6 atoms, 320 k-points): from 16 s (bands at 19 k-points) to 39 s (bands at 233 k-points) on 4 vCPUs (Intel Xeon), summing to 73 s.", "r²SCAN+rVV10 single point with band energies (6 atoms, 320 k-points, bands at 712 k-points): 4 s on one H100 GPU.", "r²SCAN+rVV10 single point with density of states (6 atoms, 135 k-points, 1,080-point k-mesh for the density of states): 29 s on 4 vCPUs (Intel Xeon 6975P-C).", "r²SCAN+rVV10+SOC single point with density of states (6 atoms, 135 k-points, 1,080-point k-mesh for the density of states): 1.7 min on 4 vCPUs (Intel Xeon 6975P-C).", "r²SCAN+rVV10+SOC single point with band energies (6 atoms, 135 k-points, bands at 11 k-points): 41 s on 4 vCPUs (Intel Xeon 6975P-C).", "The learned potential PET-MAD, first guess at the structure, which DFT may not use (6 atoms): 13 s on 4 vCPUs (AMD EPYC).", "r²SCAN+rVV10 single point, 7 runs (6 atoms): from 7 s (120 k-points) to 24 s (960 k-points) on 4 vCPUs (AMD EPYC), summing to 90 s.", "r²SCAN+rVV10 single point, 3 runs: from 15 s (6 atoms, 900 k-points) to 5.8 min (90 atoms, 60 k-points) on 16 vCPUs (AMD EPYC), summing to 6.5 min.", "r²SCAN+rVV10 relaxation, 2 runs: 12 s (6 atoms, 360 k-points, 6 steps) and 2.3 min (90 atoms, 2×2×2 k-mesh, 7 steps) on 16 vCPUs (AMD EPYC).", "r²SCAN+rVV10 single point with band energies, 2 runs (6 atoms, 432 k-points): 12 s (bands at 328 k-points) and 16 s (bands at 1,175 k-points) on 16 vCPUs (AMD EPYC).", "r²SCAN+rVV10 single point with band energies, 2 runs (6 atoms): 4 s (15 k-points, bands at 4 k-points) and 8 s (432 k-points, bands at 12 k-points) on 4 vCPUs (AMD EPYC).", "The learned potential PET-MAD, relaxations of the shaken end members, with the choice of their supercell (90 atoms): 44 s on 4 vCPUs (Intel Xeon).", "HSE06 single point with band energies, 3 runs (6 atoms, bands at 4 k-points): from 13 s (15 k-points) to 34 s (135 k-points) on 16 vCPUs (AMD EPYC), summing to 64 s.", "icet and the learned potential PET-MAD, search for a special quasirandom structure, and its relaxation to start DFT from (90 atoms): 49 s on 4 vCPUs (Intel Xeon).", "r²SCAN+rVV10+SOC single point with band energies (6 atoms, 15 k-points, bands at 4 k-points): 8 s on 4 vCPUs (AMD EPYC).", "Together these used 3.5 vCPU-hours and 4 s of an H100.", "Of these, the runs added for a random alloy's supercell (methods run: r²SCAN+rVV10, a learned potential, HSE06, r²SCAN+rVV10+SOC) used 3.3 vCPU-hours and 4 s of an H100.", "A calculation may also rest on runs that weren't added for it.", "Its runs, timed or not, include those on its pure end members."]}}